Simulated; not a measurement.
{"fragment": "POF3", "formula": "POF3", "face": "Co(0001)", "about": "Part of a network of reactions for the thermal atomic layer deposition of Co on itself. The slab was cut from the crystal at rev-vdW-DF2's lattice (a = 2.478, c = 4.003 Å), and is 6.0 Å thick, with its lowest 50% of atoms held. It's a magnet in rev-vdW-DF2, with up to 1.7 μB on an atom, and the learned potentials that proposed its structures take no spin. In rev-vdW-DF2's tests of this slab with Cl, CO and an adatom, a finer k-mesh than the energies' moved an energy of adsorption by up to 0.02 eV (1.2%), a wider cell (where the site was the same) by 0.01 eV (0.7%), and more held layers by 0.02 eV (0.9%), where the percentages are of those energies' mean size. r²SCAN+rVV10 makes the clean slab a stronger magnet than rev-vdW-DF2 does (1.80 μB an atom against 1.67), and can stand apart on it: counted from CH₄ and H₂, it puts a C atom 0.67 eV higher, against at most 0.13 on the pure metals without spin.", "method": "Plane-wave PAW DFT. rev-vdW-DF2 made the structures and vibrations, from starts that learned potentials proposed, and r²SCAN+rVV10, optB88-vdW and RPBE are single points on those structures. optB88-vdW is close kin to rev-vdW-DF2, so their agreement shows little, and RPBE has no dispersion, so it binds large fragments too weakly. A star marks what is adsorbed. Each fragment is alone in its cell on a clean face, where a film that grows is crowded and rough. Energies are electronic, with no zero-point energy unless they say so. The slab is Co64, with its lowest 32 atoms held, in a cell of 0.85 nm² by 25 Å, with a dipole correction. Its k-mesh is 2×2 shifted for structures and 3×3 shifted for energies, which are extrapolated from a Gaussian smearing of 0.2 eV. Each energy had a search for lower electronic states. rev-vdW-DF2's also tested for a magnet, and the other methods have spin only where it found one. Free molecules and solids were relaxed in rev-vdW-DF2 too, in cells and meshes of their own, and each method has one cutoff for them and the slab. Atoms count as bonded within 1.22 times the sum of their covalent radii plus 0.1 Å, and hollows of different stacking aren't told apart. Wavenumbers are with the slab held still, so by the reduced mass the stretch of a bond to one of its atoms is too low, by up to about half where that atom is much the lighter.", "search": "The learned potential PET-MAD relaxed 112 starts, which were made by docking it at random sites. It then tried 96 changes to the lowest. Another learned potential relaxed 144 more starts. DFT relaxed 3 of the proposed structures.", "known_errors": ["Against 9 binding energies of H, O and small molecules on Ru, Rh and Ir, derived from measurements, the mean absolute error was 0.33 eV (29% of the mean size) in rev-vdW-DF2, 0.49 (43%) in r²SCAN+rVV10, 0.33 (29%) in optB88-vdW and 0.29 (25%) in RPBE. In rev-vdW-DF2, all of them were too strong. RPBE's error is mostly that of NH₃ and two alkanes, which it binds too weakly or not at all. In rev-vdW-DF2, 7 differences between them of over 0.2 eV (0.61 on average) were 25% off, and 100% had the right sign. So rev-vdW-DF2 missed our pass mark (0.2 eV and 25%, with differences under 50% off and 85% right in sign). Trends between faces are barely tested. No measured case had a halogen, a precursor or a large ligand, or was on Mo or a compound.", "A random 75 early fragments were searched again, about three times as hard and from another seed. In rev-vdW-DF2 that found a state over 0.1 eV lower (3% of a mean formation energy) in 6 of them, by at most 0.8 eV. The larger ones among them had had about 50 to 65 starts on PET-MAD, where later ones have 112."], "first_starts_that_became_something_else_on_PET-MAD": {"PF2O* + F*": 59, "PF3* + O*": 10, "PO* + 3 F*": 1}, "adsorption_energy_eV": {"reaction": "POF3(g) → POF3*", "rev-vdW-DF2": -0.33, "r²SCAN+rVV10": -0.49, "optB88-vdW": -0.4, "RPBE": 0.21, "range": "0.70 eV, 196% of their mean size (0.16 eV without RPBE)", "signs": "differ, but only by RPBE's"}, "formation_energy_eV": {"reaction": "H2O(g) + PH3(g) + 3 HF(g) → POF3* + 4 H2(g)", "rev-vdW-DF2": -2.07, "r²SCAN+rVV10": -2.53, "optB88-vdW": -2.32, "RPBE": -1.01, "range": "1.52 eV, 77% of their mean size (0.46 eV without RPBE)", "signs": "agree"}, "desorption": {"about": "Whole, by detailed balance with an ideal gas, assuming that every collision sticks with no barrier, on 15 sites a nm². It may react sooner. The adsorbate's atoms vibrate harmonically on a rigid slab, with imaginary modes and those under 50 cm⁻¹ raised to that, which understates the entropy of what is loosely bound.", "°C": [200, 300, 400], "rev-vdW-DF2_zero_point_change_on_adsorbing_eV": 0.02, "free_energy_of_adsorption_at_10_Pa_eV": {"rev-vdW-DF2": [0.82, 1.04, 1.26], "r²SCAN+rVV10": [0.66, 0.88, 1.1], "optB88-vdW": [0.74, 0.97, 1.19]}, "log10_rate_constant_per_s": {"rev-vdW-DF2": [12.6, 13.0, 13.3], "r²SCAN+rVV10": [10.9, 11.6, 12.1], "optB88-vdW": [11.8, 12.4, 12.7], "range": [1.7, 1.4, 1.2]}, "unbound_at_this_structure_or_too_weakly_bound_for_a_rate_in": ["RPBE"]}, "in_rev-vdW-DF2": {"bonded": "no bond to the slab", "bonds_to_the_slab_Å": "none, and the nearest contact is 2.27 Å", "own_bonds_Å": {"O1–P2": 1.46, "P2–F3": 1.54, "P2–F4": 1.54, "P2–F5": 1.54}, "bader_charge_e": -0.05, "bader_charges_e": {"O1": -1.45, "P2": 3.77, "F3": -0.8, "F4": -0.8, "F5": -0.78}, "work_function_eV": {"clean": 5.21, "with_it": 4.31}, "moment_of_the_cell_μB": {"clean": 106.89, "with_it": 106.8}, "largest_move_of_a_slab_atom_Å": 0.09, "wavenumbers_cm-1": "21 30 31 48 59 87 307 314 416 420 450 804 941 948 1293", "structure_Å": "O1 0.00 0.00 2.35; P2 -0.89 -0.53 3.38; F3 -2.34 0.01 3.41; F4 -1.11 -2.06 3.41; F5 -0.43 -0.26 4.83"}, "doubts": ["Some of these results are doubtful; see the notes after them."], "notes_on_the_results": {"doubts": ["In DFT 1 of its 3 starts didn't stay whole, and the lowest of those became PF3* + O*, so this minimum may be a high and short-lived one, whose energy is no guide to how strongly the face binds it."]}, "run_times": ["a search for a fragment's poses with the learned potential PET-MAD (69 atoms): 488 s on 16 vCPUs (Intel Xeon).", "relaxations with a learned potential, and not DFT (69 atoms): 21 s on one shared H100.", "rev-vdW-DF2 relaxation of a slab, 4 runs (64 to 69 atoms): 82 to 319 s each on 16 vCPUs (AMD EPYC, Intel Xeon).", "rev-vdW-DF2 single point on a slab, with a search for lower electronic states, 3 runs (64 to 69 atoms): 125 to 431 s each on 16 vCPUs (AMD EPYC, Intel Xeon).", "r²SCAN+rVV10 single point on a slab, with a search for lower electronic states, 2 runs (64 to 69 atoms): 301 to 585 s each on 16 vCPUs (AMD EPYC, Intel Xeon).", "optB88-vdW single point on a slab, with a search for lower electronic states, 2 runs (64 to 69 atoms): 136 to 373 s each on 16 vCPUs (AMD EPYC).", "RPBE single point on a slab, with a search for lower electronic states, 2 runs (64 to 69 atoms): 103 to 121 s each on 16 vCPUs (AMD EPYC).", "rev-vdW-DF2 force constants of an adsorbate by finite differences in the DFT code (69 atoms): 640 s on 16 vCPUs (Intel Xeon)."]}